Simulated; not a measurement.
{"formula": "MgCd3Te4", "space_group": "Amm2", "property": "point defect", "of": {"defect": "Cd on Te's site", "site": ["Te", "4d", 0, 0.247, 0.8752]}, "method": {"name": "r²SCAN+rVV10 supercell at one k-point, searched from several starting structures in PBEsol, corrected for its size, and set against HSE06's band edges", "program": "VASP 6.6.1, with our DFT code for the band edges and the permittivity, and pydefect 0.10.1 for the correction", "known_error": "This sort of defect wasn't checked systematically, but donors' levels deeper than 0.1 eV were 0.4 eV from measured ones on average, and anion vacancies' 0.6 eV; formation energies were 0.5 eV off for Schottky and Frenkel pairs, nearly all in halides, and a like calculation of neutral oxygen vacancies was 0.8 eV off."}, "notes": ["The remaining notes are on the crystal's structure and ground state.", "The gap in r²SCAN+rVV10 is typically 20 to 30% too narrow, by our tests.", "With spin–orbit coupling a gap in r²SCAN+rVV10 is usually too narrow, so it needn't be nearer the real one than the gap without."], "caution": "Some of these results are doubtful; see the notes after them.", "structure": {"cell": {"a": 4.596, "b": 9.184, "c": 12.992}, "sites": [["Mg", "2a", 0, 0, 0], ["Cd", "2a", 0, 0, 0.498], ["Cd", "4e", 0.5, 0.2488, 0.249], ["Te", "2b", 0.5, 0, 0.1212], ["Te", "2b", 0.5, 0, 0.6239], ["Te", "4d", 0, 0.247, 0.8752]], "relaxed_in": "r²SCAN+rVV10", "starting_structure": "a calculated one, made by putting other elements into a structure from the Materials Project or the Crystallography Open Database and relaxing it with the learned potential PET-OMat"}, "values": {"host_band_gap_eV": 1.92, "stable_charges": [2, 0, -1], "further_charges_may_be_stable": true, "transition_levels": [{"charges": "+2/0", "above_valence_band_eV": 0.97, "below_conduction_band_eV": 0.94}, {"charges": "0/-1", "above_valence_band_eV": 1.77, "below_conduction_band_eV": 0.15}], "formation_energy_with_fermi_level_at_valence_band_top_eV": {"+2": 0.43, "+1": 1.45, "0": 2.38, "-1": 4.15, "-2": 6.4}, "formation_energy_with_fermi_level_in_mid_gap_eV": 2.35, "growth_for_these_energies": {"favours_the_defect": "most", "chemical_potentials_from_elements_at_0_K_eV": {"Cd": 0.0, "Te": -1.03}, "in_equilibrium_with": ["elemental Cd", "solid MgTe from the Materials Project"]}, "opposite_growth": {"chemical_potentials_from_elements_at_0_K_eV": {"Cd": -0.94, "Te": -0.09}, "in_equilibrium_with": ["solid CdTe from the Materials Project", "solid MgTe₂ from the Materials Project"], "adds_to_formation_energy_eV": 1.89}, "unpaired_electrons": {"+2": 0, "0": 0, "-1": 1}, "capture_of_a_carrier": {"charge_before": 1, "captures": "electron", "zero_phonon_line_eV": 0.98, "relaxation_energy_eV": 0.85, "mean_phonon_energy_meV": 8, "huang_rhys_factor": 111.5, "classical_barrier_to_nonradiative_capture_eV": 0.0, "emission_peak_if_radiative_eV": null, "emission_width_at_300_K_eV": null}}, "ground_state": {"method": "r²SCAN+rVV10", "program": "our DFT code", "energy_above_hull_meV_per_atom": 2, "magnetic_order": "none"}, "notes_on_the_results": {"notes": ["Charges from +2 to −4 were calculated, in a supercell of 48 atoms whose images lie 12.2 Å apart. There, at one mean-value k-point, away from Γ, VASP relaxed 22 defect structures with PBEsol, and then, with r²SCAN+rVV10, the best at each charge that the defect held. A relaxation stops, often at its first step in the second functional, once it is predicted to gain under 4 meV more in the first or 8 meV in the second, and that gain is counted. One that runs out of steps may have up to 50 meV left. The size correction (after Kumagai and Oba) uses a static permittivity of 9.5. Of three sites it is on the one that is lowest at a charge of −4, by 0.34 and 0.57 eV in PBEsol. Its other charges were started only there, and on another site its levels may differ.", "Aligned by the mean electrostatic potential, HSE06's valence-band top lies 0.23 eV below r²SCAN+rVV10's, and its conduction-band bottom 0.16 eV above r²SCAN+rVV10's, whose gap is 1.52 eV with the supercell's settings. These values leave out spin–orbit coupling, which narrows the ground state's gap by 0.25 eV. Unless it is said below, a deep level stays put while those edges move, so its depth changes by that edge's shift.", "The level (+2/0) takes more than one electron at once, but there the charge +1 lies 0.04 eV higher, so near that a negative U isn't shown.", "At a charge of −1, with one unpaired electron and 55% of the atoms' spin on two Cd and one Mg, it has 3 Cd at 2.72 to 2.89 Å and 1 Mg at 2.76 Å, where Te had 1 Mg at 2.79 Å and 3 Cd at 2.82 Å, and lies 0.4 Å off the site, and 2 Cd atoms have moved 1.0 Å off their sites. At a charge of 0, it has 3 Cd at 2.73 to 2.86 Å and 1 Mg at 2.98 Å, where Te had 1 Mg at 2.79 Å and 3 Cd at 2.82 Å, and 2 Cd atoms have moved 0.8 to 1.1 Å off their sites. At a charge of +2, it has 2 Cd at 3.04 to 3.11 Å, 1 Mg at 3.13 Å and 3 Te at 3.52 to 3.58 Å, where Te had 1 Mg at 2.79 Å and 3 Cd at 2.82 Å (of which 1 Cd is now 4.94 Å away), and lies 1.4 Å off the site.", "At a charge of −2 it or the atoms near it can rearrange, but the best such structure that was found misses being stable by 0.34 eV where it comes nearest: it has 3 Cd at 2.65 to 2.73 Å and 1 Mg at 2.87 Å, where Te had 1 Mg at 2.79 Å and 3 Cd at 2.82 Å, and lies 0.6 Å off the site, and 2 Cd atoms have moved 1.2 to 1.4 Å off their sites.", "These energies put the crystal 2 meV per atom above its competing phases of other formulas, which is within the functional's error, so it is taken as level with them, which narrows the chemical potentials' range or fixes them.", "At a charge of +1 the defect can capture an electron from the conduction-band bottom, which frees 0.98 eV. The atoms then move, by 21.4 amu^½ Å in mass-weighted distance, and give 0.85 eV to phonons, so the emission peaks at 0.13 eV. Of that relaxation, 0.06 eV is the correction for the cell's size, mostly for the ions' polarisation beyond it. The motion and its forces are only those within the cell. By the forces that set off that motion, the phonons' mean energy is 8 meV, and so the Huang–Rhys factor is 111. That makes the band 0.19 eV wide at half its height in the cold, and 0.50 eV at 300 K. The two states' parabolas cross 0.00 eV up, which is the classical barrier to capture without light. Any error in HSE06's gap passes into these energies. This capture is at the level (+1/0), 0.93 eV above the valence-band top and 0.98 eV below the conduction-band bottom. That isn't among the levels above, since the state at a charge of +1 misses being stable by 0.04 eV where it comes nearest. In that state, with one unpaired electron and 56% of the atoms' spin on three Cd, it has 3 Cd at 2.80 to 3.13 Å, where Te had 1 Mg at 2.79 Å and 3 Cd at 2.82 Å (of which 1 Mg is now 3.68 Å away), and lies 0.4 Å off the site. Stiff modes rule the phonons' mean energy, so the Huang–Rhys factor is a lower bound. By these energies so much of what the capture frees goes to phonons that it would hardly give light, so its peak and width are only for information. In our tests in GaN, this method's emission peaks were 0.15 to 0.9 eV too low.", "A separate search, for the crystal's doping limits, found this defect lower, with a formation energy at the valence-band top of 0.21 eV at a charge of +2, 1.21 eV at +1 and 3.80 eV at −1, though perhaps on another site. So a stable charge or a level may be missing or wrong here.", "With the Fermi level at the valence-band top, the formation energy is 9.27 eV at a charge of −3 and 12.01 eV at −4. By these runs those charges are never stable, and in a larger cell the defect may not keep them.", "The level (0/−1) lies inside r²SCAN's own conduction band, and would leave the gap if it moved with that edge to HSE06's. Only the nearest neighbours are listed, so longer bonds may be left out."]}, "run_times": {"this_property": ["Our DFT code, r²SCAN single point, 2 runs (8 atoms): 6 s (32 k-points) and 13 s (128 k-points) on 4 vCPUs (AMD EPYC).", "Our DFT code, r²SCAN single point with band energies, 3 runs (8 atoms): from 6 s (32 k-points, bands at 10 k-points) to 23 s (32 k-points, bands at 63 k-points) on 4 vCPUs, summing to 42 s.", "Our DFT code, HSE06 single point with band energies (8 atoms, 45 k-points, bands at 1 k-point): 48 s on 16 vCPUs (AMD EPYC).", "Our DFT code, r²SCAN DFPT Γ-point phonons, permittivity and Born charges with their ground state (8 atoms, 54 k-points, 250-point k-mesh for the density and further k-points of its own for the field's response): 3.9 min on 4 vCPUs (AMD EPYC 9R45).", "pydefect, finite-size charge corrections, 25 runs: 2 to 3 s each on 4 vCPUs, summing to 57 s.", "Its runs, timed or not, include those on the perfect crystal, and any on an element, but not those behind its hull of competing phases."]}}